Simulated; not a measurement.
{"step": "CH3N(CH3)CH2CHN(CH3)CH3* → CH3N(CH3)CH2CN(CH3)CH3* + H*", "face": "NiAl(110)", "about": "Part of a network of reactions for the thermal atomic layer deposition of NiAl on itself. The slab was cut from the crystal at rev-vdW-DF2's lattice (a = 2.881 Å), and is 6.2 Å thick, with its lowest 50% of atoms held and Al and Ni outermost. In rev-vdW-DF2 it had the lowest surface energy of 8 endings of 5 low-index faces that aren't polar, each in its smallest cell, at chemical potentials midway between those of the film's equilibria with its two neighbouring solids. In rev-vdW-DF2's tests of this slab with Cl, CO and an adatom, a finer k-mesh than the energies' moved an energy of adsorption by up to 0.02 eV (1.2%), a wider cell (where the site was the same) by 0.01 eV (1.1%), and more held layers by 0.04 eV (2.9%), where the percentages are of those energies' mean size.", "method": "Plane-wave PAW DFT in our DFT code. rev-vdW-DF2 made the structures and vibrations, from starts that learned potentials proposed, and r²SCAN+rVV10, optB88-vdW and RPBE are single points on those structures. optB88-vdW is close kin to rev-vdW-DF2, so their agreement shows little, and RPBE has no dispersion, so it binds large fragments too weakly. A star marks what is adsorbed. Each fragment is alone in its cell on a clean face, where a film that grows is crowded and rough. Energies are electronic, with no zero-point energy unless they say so. The slab is Al32Ni32, with its lowest 32 atoms held, in a cell of 0.94 nm² by 22.5 Å, with a dipole correction. Its k-mesh is 2×2 shifted for structures and 3×3 for energies, which are extrapolated from a Gaussian smearing of 0.2 eV. Each energy had a search for lower electronic states. rev-vdW-DF2's also tested for a magnet, and the other methods have spin only where it found one. Wavenumbers are with the slab held still, so by the reduced mass the stretch of a bond to one of its atoms is too low, by up to about half where that atom is much the lighter. Reactants and products are each at their lowest found, and apart, from runs that aren't among those timed here. Atoms count as bonded within 1.22 times the sum of their covalent radii plus 0.1 Å, and hollows of different stacking aren't told apart.", "search": "The learned potential PET-MAD began 18 scans and 40 guesses with the bonds half made, and refined the lowest, which it also tried at 24 other places. Another learned potential climbed from 32 copies of the lowest tops. DFT tried 3 of the lowest paths, and a lower one may exist. Moves between sites and conformers are taken to be faster than the step. One calculator jumped between all these structures, which is the likely cause of any warning on its trajectory's energy.", "known_errors": ["Against 15 barriers of small molecules on Ru, Rh, Ir and NiAl, derived from measurements (three are those of functionals that match molecular beams, one of them RPBE), the mean absolute error was 0.41 eV (46% of the mean size) in rev-vdW-DF2, 0.50 (55%) in r²SCAN+rVV10, 0.35 (39%) in optB88-vdW and 0.16 (18%) in RPBE. On average rev-vdW-DF2 put the 7 from the gas 0.56 eV (77%) too low, the 5 splittings on the surface 0.29 eV (31%) too low and the 3 recombinations 0.28 eV (22%) too high. In rev-vdW-DF2, 29 differences between them of over 0.2 eV (0.87 on average) were 58% off, and 86% had the right sign. So rev-vdW-DF2 missed our pass mark (0.2 eV and 25%, with differences under 50% off and 85% right in sign). RPBE met it. Trends between faces are barely tested. No measured case had a halogen, a precursor or a large ligand, or was on Mo or a silicide.", "A random 162 steps were searched again on PET-MAD alone, about three times as hard and from another seed. In rev-vdW-DF2 its top was over 0.1 eV lower (about 14% of a typical barrier) in 24, and that much higher in 11. Only 10 of the lower ones were converged saddles that lead to the products, and those were at most 0.5 eV lower.", "As a test of the program alone, VASP made r²SCAN+rVV10 single points on the same structures for 1099 steps of smaller fragments without spin. Its barriers differed from our DFT code's by a mean 0.004 eV (0.6% of their mean size), and by at most 0.03."], "outcome": "The top is a saddle that was converged on DFT's forces, with a negative curvature along its mode. DFT relaxations from its two sides gave the structures before and after it. Those could stop at 0.05 eV/Å, so either may be a shelf and no true minimum.", "top_above_the_reactants_eV": {"rev-vdW-DF2": 0.91, "r²SCAN+rVV10": 0.9, "optB88-vdW": 0.97, "RPBE": 1.06, "range": "0.16 eV, 17% of their mean size (0.07 eV without RPBE)"}, "reaction_energy_eV": {"rev-vdW-DF2": 0.24, "r²SCAN+rVV10": 0.17, "optB88-vdW": 0.28, "RPBE": 0.39, "range": "0.22 eV, 81% of their mean size (0.11 eV without RPBE)", "signs": "agree"}, "rates": {"about": "By transition-state theory, at kT/h over the highest in free energy of the top and the two sides, with no tunnelling, diffusion or count of equivalent paths. Where two fragments meet, a constant is per site, and is to be multiplied by both coverages. The adsorbate's atoms vibrate harmonically on a rigid slab, with imaginary modes and those under 50 cm⁻¹ raised to that, which understates the entropy of what is loosely bound.", "°C": [200, 300, 400], "forward": {"rev-vdW-DF2_zero_point_change_to_the_top_eV": -0.16, "rev-vdW-DF2_prefactor_over_the_top_at_300_°C_per_s": "7.5e+12", "log10_rate_constant_per_s": {"rev-vdW-DF2": [4.8, 6.3, 7.4], "r²SCAN+rVV10": [4.9, 6.4, 7.4], "optB88-vdW": [4.2, 5.8, 6.9], "RPBE": [3.3, 5.0, 6.3], "range": [1.6, 1.4, 1.1], "range_without_RPBE": [0.7, 0.6, 0.5]}}, "backward": {"rev-vdW-DF2_zero_point_change_to_the_top_eV": 0.01, "rev-vdW-DF2_prefactor_over_the_top_at_300_°C_per_s": "1.1e+13", "log10_rate_constant_per_s": {"rev-vdW-DF2": [5.7, 7.1, 8.0], "r²SCAN+rVV10": [5.1, 6.5, 7.5], "optB88-vdW": [5.5, 6.9, 7.8], "RPBE": [5.8, 7.1, 8.0], "range": [0.7, 0.6, 0.5], "range_without_RPBE": [0.6, 0.6, 0.5]}}}, "in_rev-vdW-DF2": {"apart": {"CH3N(CH3)CH2CHN(CH3)CH3*": "N to 1 Al (×2); C to 1 Ni", "CH3N(CH3)CH2CN(CH3)CH3*": "N to 1 Al (×2); C to 1 Al and 1 Ni", "H*": "H to 1 Al and 2 Ni"}, "along_the_path": {"before": {"eV_against_the_top_on_the_structures_mesh": -0.38, "parting_C10–H11_Å": 1.16, "bonded": "N to 1 Al (×2); C to 1 Al and 1 Ni; H to 1 Ni"}, "top": {"eV_against_the_top_on_the_structures_mesh": 0.0, "parting_C10–H11_Å": 1.69, "bonded": "N to 1 Al (×2); C to 1 Al and 1 Ni; H to 1 Ni"}, "after": {"eV_against_the_top_on_the_structures_mesh": -0.5, "parting_C10–H11_Å": 2.6, "bonded": "N to 1 Al (×2); C to 1 Al and 1 Ni; H to 1 Al and 2 Ni"}}, "at_the_top": {"bonds_to_the_slab_Å": {"N5–Al(s)": [2.16], "C10–Ni(s)": [2.02], "C10–Al(s)": [2.1], "H11–Ni(s)": [1.48], "N15–Al(s)": [2.29]}, "own_bonds_Å": {"C1–N5": 1.48, "N5–C6": 1.48, "N5–C10": 1.51, "C10–C12": 1.54, "C12–N15": 1.52, "N15–C16": 1.48, "N15–C20": 1.48}, "bader_charge_e": -1.15, "bader_charges_e": {"C1": 0.28, "N5": -1.09, "C6": 0.28, "C10": -0.43, "C12": 0.27, "N15": -1.05, "C16": 0.28, "C20": 0.29}, "work_function_eV": {"clean": 4.89, "with_it": 3.16}, "d_band_centre_of_the_bonded_atoms_when_clean_eV": -1.53, "largest_move_of_a_slab_atom_Å": 0.21, "wavenumbers_cm-1": "821i 88 97 106 145 182 191 202 221 236 257 264 274 297 312 344 425 435 461 492 561 615 634 743 796 896 922 967 985 999 1004 1062 1074 1134 1137 1147 1156 1189 1204 1259 1341 1371 1379 1391 1401 1407 1413 1420 1421 1429 1434 1439 1442 1452 1987 2866 2893 2898 2898 2905 2926 2973 2977 2981 2991 3001 3004 3014 3037", "structure_Å": "C1 0.00 0.00 2.87; H2 -0.02 -1.07 3.12; H3 0.90 0.21 2.27; H4 0.04 0.59 3.81; N5 -1.21 0.34 2.09; C6 -2.39 -0.01 2.91; H7 -2.43 0.59 3.83; H8 -3.31 0.13 2.32; H9 -2.33 -1.08 3.18; C10 -1.16 1.75 1.54; H11 -2.81 1.76 1.17; C12 -1.27 2.90 2.54; H13 -1.25 2.54 3.59; H14 -0.40 3.57 2.41; N15 -2.47 3.83 2.41; C16 -2.14 5.11 3.08; H17 -2.98 5.81 2.94; H18 -1.24 5.55 2.62; H19 -1.97 4.95 4.16; C20 -3.67 3.29 3.07; H21 -3.93 2.30 2.67; H22 -4.52 3.96 2.88; H23 -3.50 3.20 4.16; Al(s) -1.28 -0.54 0.12; Al(s) 0.33 1.91 0.08; Ni(s) -2.21 1.87 -0.18; Al(s) -2.91 4.25 0.20"}}, "run_times": ["a search for a fragment's poses with the learned potential PET-MAD (87 atoms): 1,000 s on 16 vCPUs (Intel Xeon).", "a search for a step's saddles with the learned potential PET-MAD (87 atoms): 507 s on 16 vCPUs (AMD EPYC).", "rev-vdW-DF2 search for a saddle and its ends in our DFT code, with the learned potential PET-MAD choosing the steps, 2 runs (87 atoms): 365 to 419 s each on 16 vCPUs (Intel Xeon).", "rev-vdW-DF2 relaxation of a slab in our DFT code (64 atoms): 23 s on 16 vCPUs (AMD EPYC).", "rev-vdW-DF2 single point on a slab in our DFT code, with a search for lower electronic states, 3 runs (64 to 87 atoms): 11 to 179 s each on 16 vCPUs (AMD EPYC).", "r²SCAN+rVV10 single point on a slab in our DFT code, with a search for lower electronic states, 2 runs (64 to 87 atoms): 71 to 134 s each on 16 vCPUs (AMD EPYC, Intel Xeon).", "optB88-vdW single point on a slab in our DFT code, with a search for lower electronic states, 2 runs (64 to 87 atoms): 18 to 37 s each on 16 vCPUs (AMD EPYC).", "RPBE single point on a slab in our DFT code, with a search for lower electronic states, 2 runs (64 to 87 atoms): 17 to 25 s each on 16 vCPUs (AMD EPYC).", "searches for saddles and their ends with a learned potential, and not DFT (87 atoms): 19 s on one shared H100.", "rev-vdW-DF2 force constants of an adsorbate by finite differences in our DFT code, 4 runs (87 atoms): 266 to 916 s each on 16 vCPUs (AMD EPYC, Intel Xeon)."]}